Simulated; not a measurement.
{"formula": "GaAs", "space_group": "F-43m", "property": "point defect", "of": {"defect": "P on As's site"}, "method": {"name": "DD-RSH-CAM supercell at one k-point, with the atoms relaxed from where r²SCAN left them after a search in PBEsol, and corrected for its size, with r²SCAN's changes of energy in a larger supercell of 128 atoms", "program": "VASP 6.6.1, with our DFT code for the band gap and the permittivities, and pydefect 0.10.1 for the correction", "known_error": "This sort of defect wasn't checked systematically, but donors' levels deeper than 0.1 eV were 0.4 eV from measured ones on average, and anion vacancies' 0.2 eV; those tests had no larger supercell and no relaxation in the hybrid. This method failed a later check on impurities of many sorts, though it would have passed without the cases in Ge. It missed 6 of 24 measured levels, and we allowed at most a fifth. With each missed one put at a band edge, it was off by 19% of the gap on average, and a guess of mid-gap by 28%. That leaves out 82 more, which it hadn't settled or hadn't been run for. Of the 17 in hosts other than Ge it missed 3, and was off by 14%, against that guess's 25%."}, "notes": ["VASP then relaxed the perfect cell and one of the defect's structures in DD-RSH-CAM, on the same lattice. The perfect cell's atoms hardly moved. The valence-band top is the perfect cell's highest level, moved by r²SCAN's step from its k-point to the true top, and the gap of 1.5 eV is DD-RSH-CAM's by our DFT code. DD-RSH-CAM's share of exact exchange falls from 100% at short range to 9% at long range, which is the inverse of the crystal's electronic permittivity, and is half way between at 0.4 Å.", "An electron that might trap itself beside it wasn't sought. Only the nearest neighbours are listed, so longer bonds may be left out."], "values": {"host_band_gap_eV": 1.53, "stable_charges": [0], "transition_levels": []}, "structure": {"cell": {"a": 5.666}, "sites": [["Ga", "4a", 0, 0, 0], ["As", "4c", 0.25, 0.25, 0.25]], "relaxed_in": "r²SCAN", "starting_structure": "a measured one from the Crystallography Open Database"}, "ground_state": {"method": "r²SCAN", "program": "our DFT code", "energy_above_hull_meV_per_atom": 0, "magnetic_order": "none"}, "notes_on_the_results": {"notes": ["Charges from +2 to −2 were calculated, in a supercell of 54 atoms whose images lie 12.0 Å apart. There, at one mean-value k-point, away from Γ, VASP relaxed 14 defect structures with PBEsol, and then, with r²SCAN, the best at each charge that the defect held. A relaxation stops, often at its first step in the second functional, once it is predicted to gain under 4 meV more in the first or 8 meV in the second, and that gain is counted. One that runs out of steps may have up to 50 meV left. The size correction (after Kumagai and Oba) uses a static permittivity of 13.6.", "With r²SCAN, VASP also relaxed the states that are stable or nearly so in a larger supercell, of 128 atoms whose images lie 16.0 Å apart, and corrected them likewise. That changed their energies by −0.01 eV at 0. DD-RSH-CAM wasn't run in that cell, and its energies at those charges are given the same changes.", "The defect is neutral at every Fermi level, with no level found in the gap. No positive state was found to be stable in the gap. No negative state was found to be stable in the gap.", "Counting from the valence-band top, the study from r²SCAN's energies, in HSE06's gap of 1.4 eV, has no level in the gap.", "At a charge of 0, it has 4 Ga at 2.40 Å, where As had 4 Ga at 2.45 Å.", "The defect's own relaxation in DD-RSH-CAM gained 0.00 eV at 0.", "The functionals r²SCAN, HSE06 and DD-RSH-CAM agree that this defect stays neutral, with no donor or acceptor level. These results aren't independent: each hybrid starts from r²SCAN's structures and spins and tries no other charge, and r²SCAN takes HSE06's band edges.", "The remaining notes are on the crystal's structure and ground state.", "At its size, the gap in r²SCAN is typically 20 to 40% too narrow, by our tests, and can be under half the real one."]}, "run_times": {"this_property": ["Our DFT code, r²SCAN DFPT permittivity and Born charges with their ground state (2 atoms, 8×8×8 k-mesh, further k-points of its own for the field's response): 8 s on 4 vCPUs (Intel Xeon).", "Our DFT code, RPA@r²SCAN dielectric matrix at one q-point with its ground state (2 atoms, 2×2×2 k-mesh, 408 empty bands, 150 eV screening cutoff): 3 s on 4 vCPUs (Intel Xeon).", "Our DFT code, DD-RSH-CAM single point (2 atoms, 7×7×7 k-mesh): 7 s on 16 vCPUs (Intel Xeon).", "Our DFT code, DD-RSH-CAM's screened stand-in single point with band energies (2 atoms, 7×7×7 k-mesh, bands at 1 k-point): 9 s on 16 vCPUs (Intel Xeon).", "Our DFT code, r²SCAN single point (2 atoms, 6×6×6 k-mesh): 3 s on 4 vCPUs (AMD EPYC).", "Our DFT code, HSE06 single point with band energies (2 atoms, 7×7×7 k-mesh, bands at 1 k-point): 8 s on 16 vCPUs (AMD EPYC).", "Our DFT code, r²SCAN single point with band energies (2 atoms, 7×7×7 k-mesh, bands at 4 k-points): 4 s on 4 vCPUs (AMD EPYC).", "Our DFT code, r²SCAN DFPT Γ-point phonons, permittivity and Born charges with their ground state (2 atoms, 8×8×8 k-mesh, further k-points of its own for the field's response): 16 s on 4 vCPUs (Intel Xeon).", "pydefect, finite-size charge corrections, 11 runs: 1 to 3 s each on 4 vCPUs (AMD EPYC), summing to 20 s.", "Its runs, timed or not, include those on the perfect crystal, and the semilocal search for the defect's structures."]}}